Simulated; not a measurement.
{"formula": "Ru2GaSn", "space_group": "Fm-3m", "property": "relaxed structure and formation energy", "method": {"name": "r²SCAN", "program": "dft", "known_error": "On alloys and other crystals with few anions or none in our tests, it missed measured formation enthalpies by 0.05 eV per atom and volumes by 1.5% on average. Its competing phases and elements may have used any of our builds. Put on one zero, their energies agreed within 0.13 meV per atom in nine of ten, but about one magnetic run in fifty ended in another state."}, "notes": ["A learned potential took the relaxation's first steps, and DFT finished it. No distortion of lower symmetry was looked for, except any that an order of spins or orbitals brings, so the crystal may be unstable against one.", "The values with spin–orbit coupling rest on a further run, with no atom moved. All the others leave it out.", "The hull is built from a list of measured and predicted phases of these elements, in the same method. Most of those were relaxed by a learned potential and then loosely by DFT, which in a few left the potential's cell as it was.", "In our tests the cohesive energies of 22 transition metals missed by 0.4 eV per atom on average, and a compound carries its elements' errors in proportion.", "The states at the Fermi level are averaged over about 0.1 eV.", "The formation energy is relative to hcp Ru, α-Ga and grey Sn.", "Our list of phases has no other structure of this formula, so none was compared.", "r²SCAN puts grey tin, the reference for Sn, about 0.1 eV per atom too far below white tin, the metal (against the real difference in Mehl et al., arXiv:2010.07168). So a metal's formation energy can be about 0.1 eV too high for each Sn atom, as our fit to measured intermetallics also finds, with a wide scatter. That changes its energy above the hull only where elemental Sn is a competing phase."], "values": {"formation_energy_eV_per_atom": -0.207, "energy_above_hull_meV_per_atom": 20, "cohesive_energy_eV_per_atom": 4.88, "band_gap_eV": 0.0, "states_at_fermi_level_per_eV_per_atom": 0.31, "unenhanced_sommerfeld_coefficient_mJ_per_K2_per_mol_of_atoms": 0.73, "density_g_per_cm3": 10.84, "volume_Å3_per_atom": 14.96, "magnetic_order": "none", "formation_energy_with_spin_orbit_eV_per_atom": -0.203, "band_gap_with_spin_orbit_eV": 0.0, "states_at_fermi_level_with_spin_orbit_per_eV_per_atom": 0.33, "dimensions_of_bonding": 3, "is_polar": false, "nearest_neighbours_Å": {"Ru–Ga": 2.69, "Ru–Sn": 2.69}, "neighbours": {"Ru": "4 Ga at 2.69 Å, 4 Sn at 2.69 Å and 6 Ru at 3.10 Å", "Ga": "8 Ru at 2.69 Å and 6 Sn at 3.10 Å", "Sn": "8 Ru at 2.69 Å and 6 Ga at 3.10 Å"}, "lowest_mixture_of_other_formulas": [{"formula": "Ru2Sn3", "space_group": "P-4c2", "share_of_atoms": 0.417, "formation_energy_eV_per_atom": -0.151, "structure_is_from": "the Materials Project"}, {"formula": "RuGa2", "space_group": "Fddd", "share_of_atoms": 0.375, "formation_energy_eV_per_atom": -0.439, "structure_is_from": "the Materials Project"}, {"formula": "Ru", "share_of_atoms": 0.208}], "energy_above_that_mixture_meV_per_atom": 20}, "structure": {"cell": {"a": 6.209}, "sites": [["Ru", "8c", 0.25, 0.25, 0.25], ["Ga", "4a", 0, 0, 0], ["Sn", "4b", 0.5, 0.5, 0.5]], "relaxed_in": "r²SCAN", "before_relaxation": {"source": "a calculated one from the Alexandria database", "space_group": "Fm-3m", "cell": {"a": 6.359}, "sites": [["Ru", "8c", 0.25, 0.25, 0.25], ["Ga", "4a", 0, 0, 0], ["Sn", "4b", 0.5, 0.5, 0.5]]}}, "notes_on_the_results": {"notes": ["The relaxed crystal is itself among the listed phases, one built by analogy with a form of Ru₂GaGe.", "No lower state came from starting with parallel spins."]}, "run_times": {"relaxation_and_ground_state": ["The learned potential PET-MAD, first guess at the structure, which DFT may not use (4 atoms): 23 s on 4 vCPUs (Intel Xeon).", "r²SCAN single point, 4 runs (4 atoms): from 6 s (8×8×8 k-mesh, light settings) to 7 s (8×8×8 k-mesh, spin-polarised, light settings) on 4 vCPUs (AMD EPYC), summing to 27 s.", "r²SCAN relaxation, 2 runs (4 atoms): 7 s (9×9×9 k-mesh, 5 steps) and 12 s (15×15×15 k-mesh, 4 steps) on 4 vCPUs.", "r²SCAN single point with band energies (4 atoms, 9×9×9 k-mesh, bands at 132 k-points): 11 s on 4 vCPUs (Intel Xeon).", "r²SCAN single point with density of states (4 atoms, 13×13×13 k-mesh): 11 s on 4 vCPUs (AMD EPYC).", "r²SCAN+SOC single point with density of states (4 atoms, 13×13×13 k-mesh): 8 s on 16 vCPUs (AMD EPYC).", "Together these used 8.2 vCPU-minutes."]}}